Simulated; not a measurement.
{"formula": "KRhSeS", "space_group": "R3m", "property": "orbital make-up of the electronic states", "method": {"name": "r²SCAN, with Löwdin's projections of the states", "program": "our DFT code", "known_error": "In our tests on 61 crystals, our DFT code and VASP agreed within 0.05 eV on a centre and 1 point on a share nine times in ten, but another choice of orbitals often changes a share by 10 to 60% of itself, and typically moves a centre by 0.1 eV, or by 0.3 for an early metal's d and 0.7 for a metal's p."}, "notes": ["Our DFT code projects the states on free atoms' orbitals, made orthogonal by Löwdin's method, and our own script averages over energy, so counts and shares are approximate.", "A shell's centre is the mean energy of the middle 80% of its filled states, over all its element's atoms, and its marks are the means around their 10% and 90% points. Its count includes its share of the bonds, so a formally empty shell has one too.", "Energies are from the valence-band top, and states are counted down to −12 eV, or −17 for K 3p, Se 4p and S 3p. A shell may have gaps between its marks, so its centre is a mean and needn't be a level. Weight in a distant band can pull a mark far out, and the centre too.", "The shares of the highest filled and the lowest empty state are means over any states that are degenerate with them. Those within 0.3 eV can differ, since a flatter band nearby can outweigh that state.", "The rest of the states lies in shells that aren't named, such as most elements' outer s, or in no orbital, as between the atoms. Most metals' empty p shells aren't projected on, so their neighbours' counts and shares take in part of that weight.", "These states are calculated without spin–orbit coupling, which would split Se 4p.", "The remaining notes are on the crystal's structure and ground state.", "The gap in r²SCAN is typically 20 to 30% too narrow, by our tests."], "structure": {"cell": {"a": 3.747, "c": 21.329}, "sites": [["K", "3a", 0, 0, 0], ["Rh", "3a", 0, 0, 0.1607], ["Se", "3a", 0, 0, 0.5523], ["S", "3a", 0, 0, 0.7731]], "relaxed_in": "r²SCAN", "starting_structure": "a calculated one from the Alexandria database"}, "values": {"filled_shells": {"K 3p": {"electrons_per_atom": 6.0, "centre_eV": -14.46, "lower_mark_eV": -14.7, "upper_mark_eV": -14.1}, "Rh 4d": {"electrons_per_atom": 7.9, "centre_eV": -2.2, "lower_mark_eV": -4.6, "upper_mark_eV": -0.5}, "Se 4p": {"electrons_per_atom": 4.6, "centre_eV": -3.04, "lower_mark_eV": -5.0, "upper_mark_eV": -0.6}, "S 3p": {"electrons_per_atom": 4.7, "centre_eV": -3.01, "lower_mark_eV": -4.9, "upper_mark_eV": -0.6}}, "shares_within_0.3_eV_of_the_valence_band_top_percent": {"Rh 4d": 48, "S 3p": 27, "Se 4p": 22, "the rest": 4}, "shares_within_0.3_eV_of_the_conduction_band_bottom_percent": {"Rh 4d": 44, "Se 4p": 15, "S 3p": 15, "the rest": 26}, "shares_of_the_highest_filled_state_percent": {"Rh 4d": 49, "S 3p": 26, "Se 4p": 22, "the rest": 2}, "shares_of_the_lowest_empty_state_percent": {"Rh 4d": 46, "Se 4p": 12, "S 3p": 11, "the rest": 31}}, "ground_state": {"method": "r²SCAN", "program": "our DFT code", "energy_above_hull_meV_per_atom": 20, "magnetic_order": "none"}, "notes_on_the_results": {"notes": ["The highest energy at which K 3p holds most of the states is −14.23 eV, with no empty range between that and the next filled states."]}, "run_times": {"this_property": ["Our DFT code, r²SCAN single point with density of states (4 atoms, 8×8×8 k-mesh, 17×17×17 k-mesh for the density of states): 65 s on 4 vCPUs (Intel Xeon)."]}}